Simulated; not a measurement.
{"formula": "NiMnCl4", "space_group": "P2/m", "property": "orbital make-up of the electronic states", "method": {"name": "r²SCAN+U+rVV10 (U = 2.4 eV on Ni and 1.7 eV on Mn), with Löwdin's projections of the states", "program": "our DFT code", "known_error": "In our tests on eleven compounds of Cr to Ni, VASP's U, which acts on other orbitals than our DFT code's, gave the d states 1 to 9 points more of the valence edge, in one made the lowest empty state another band's, and moved the d states' centre up by up to 0.4 eV and the anion's p down by up to 0.6 in the five where those were compared, while another choice of orbitals often changes a share by 10 to 60% of itself."}, "notes": ["Our DFT code projects the states on free atoms' orbitals, made orthogonal by Löwdin's method, and our own script averages over energy, so counts and shares are approximate.", "A shell's centre is the mean energy of the middle 80% of its filled states, over all its element's atoms, and its marks are the means around their 10% and 90% points. Its count includes its share of the bonds, so a formally empty shell has one too.", "Energies are from the valence-band top, and states are counted down to −12 eV, or −17 for Cl 3p. A shell may have gaps between its marks, so its centre is a mean and needn't be a level. Weight in a distant band can pull a mark far out, and the centre too.", "The U lowers the filled states of the shell that it acts on and raises the empty ones, so these figures depend on its size.", "The shares of the highest filled and the lowest empty state are means over any states that are degenerate with them. Those within 0.3 eV can differ, since a flatter band nearby can outweigh that state.", "The rest of the states lies in shells that aren't named, such as most elements' outer s, or in no orbital, as between the atoms. Most metals' empty p shells aren't projected on, so their neighbours' counts and shares take in part of that weight.", "The remaining notes are on the crystal's structure and ground state.", "In our tests on five chlorides and bromides, the gap in r²SCAN with a U was up to 1.5 eV too narrow.", "r²SCAN+U+rVV10 can choose the wrong magnetic order, or give one to a crystal that really has none."], "structure": {"cell": {"a": 6.209, "b": 3.567, "c": 5.784, "beta": 89.78}, "sites": [["Ni", "1a", 0, 0, 0], ["Mn", "1e", 0.5, 0.5, 0], ["Cl", "2m", 0.3208, 0, 0.7599], ["Cl", "2n", 0.1539, 0.5, 0.2317]], "relaxed_in": "r²SCAN+U+rVV10 (U = 2.4 eV on Ni and 1.7 eV on Mn)", "starting_structure": "a calculated one from the Alexandria database"}, "values": {"filled_shells": {"Ni 3d": {"electrons_per_atom": 8.3, "centre_eV": -3.68, "lower_mark_eV": -5.6, "upper_mark_eV": -2.0}, "Mn 3d": {"electrons_per_atom": 5.2, "centre_eV": -2.78, "lower_mark_eV": -4.3, "upper_mark_eV": -0.6}, "Cl 3p": {"electrons_per_atom": 5.6, "centre_eV": -2.73, "lower_mark_eV": -4.7, "upper_mark_eV": -1.0}}, "shares_within_0.3_eV_of_the_valence_band_top_percent": {"Cl 3p": 64, "Mn 3d": 35, "Ni 3d": 1, "the rest": 1}, "shares_within_0.3_eV_of_the_conduction_band_bottom_percent": {"Ni 3d": 81, "Cl 3p": 16, "Mn 3d": 1, "the rest": 2}, "shares_of_the_highest_filled_state_percent": {"Cl 3p": 66, "Mn 3d": 33, "Ni 3d": 1, "the rest": 1}, "shares_of_the_lowest_empty_state_percent": {"Ni 3d": 82, "Cl 3p": 13, "Mn 3d": 1, "the rest": 3}}, "ground_state": {"method": "r²SCAN+U+rVV10", "program": "our DFT code", "energy_above_hull_meV_per_atom": 12, "magnetic_order": "antiferromagnetic"}, "run_times": {"this_property": ["Our DFT code, r²SCAN+U+rVV10 single point with density of states (12 atoms, 84 k-points, 720-point k-mesh for the density of states, spin-polarised): 58 s on 16 vCPUs (Intel Xeon)."]}}